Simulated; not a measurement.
{"formula": "Ba3Cr2O8", "space_group": "C2", "property": "magnetic ground state among collinear orders", "method": {"name": "r²SCAN+U (U = 1 eV on Cr)", "program": "dft", "known_error": "On oxides and halides with a U in our tests, it told rightly whether a magnet has a net moment or is an antiferromagnet in 158 of 184, missed measured ordered moments by 0.3 μB on average, and gave an order to 10 of 11 that really have none."}, "notes": ["The moments are spins alone, and a site's is that within a sphere whose radius is about 0.4 of its atom's shortest bond.", "With a U, an order of the d orbitals can distort a crystal far more than it really does."], "caution": "Some of these results are doubtful; see the notes after them.", "structure": {"cell": {"a": 9.949, "b": 5.754, "c": 7.851, "beta": 114.82}, "sites": [["Ba", "2a", 0, 0, 0], ["Ba", "4c", 0.2057, 0.9772, 0.6178], ["Cr", "4c", 0.0931, 0.4771, 0.7795], ["O", "4c", 0.0116, 0.721, 0.2986], ["O", "4c", 0.017, 0.239, 0.3077], ["O", "4c", 0.1705, 0.4456, 0.0142], ["O", "4c", 0.2262, 0.4837, 0.6964]], "relaxed_in": "r²SCAN+U (U = 1 eV on Cr)", "starting_structure": "a measured one from the Crystallography Open Database"}, "values": {"magnetic_order": "ferromagnetic", "kind_of_order_is_decided_in_this_method": true, "net_moment_μB_per_formula_unit": 2.0, "magnetisation_T": 0.11, "site_moments_μB": {"Cr": 0.77}, "list_of_orders": [{"order": "parallel spins", "energy_meV_per_magnetic_atom": 0}, {"order": "spins opposed in none of the Cr–Cr pairs at 3.98 Å and 2/3 at 4.57 Å", "energy_meV_per_magnetic_atom": 1.1}, {"order": "spins opposed in none of the Cr–Cr pairs at 3.98 Å and 1/3 at 4.57 Å", "energy_meV_per_magnetic_atom": 1.2}, {"order": "spins opposed in none of the Cr–Cr pairs at 3.98 Å and all at 4.57 Å", "energy_meV_per_magnetic_atom": 1.3}, {"order": "spins opposed in all of the Cr–Cr pairs at 3.98 Å and none at 4.57 Å", "energy_meV_per_magnetic_atom": 2.7}]}, "ground_state": {"method": "r²SCAN+U", "program": "dft", "energy_above_hull_meV_per_atom": 0}, "notes_on_the_results": {"notes": ["By their coarse meshes of k-points, the list's energies can be several meV off.", "The crystal's relaxation began in space group R-3m with 13 atoms in the primitive cell, and didn't keep that symmetry.", "This is the lowest state found from 11 collinear starts. The list's distances and energies, per Cr, are from rougher runs with fewer k-points, on the structure relaxed from parallel spins. With the full k-points, and relaxed only where that promised a gain, the best other state lies 1.1 meV per Cr higher. The list leaves out further states, from +3.2 up.", "The electrons with a U may settle in several states, and this is the lowest that a search found in this cell. The orbitals with a U have less symmetry than the starting structure, and the atoms were free to follow. A run that starts from free atoms' orbitals, with high parallel spins, ends instead in a metal. Before DFT's relaxation, which may have begun from a structure that a learned potential had relaxed, that lies 15 meV per atom above the lowest state that a search of the orbitals finds.", "In our tests on oxides of tetravalent or pentavalent Cr, so narrow a gap in r²SCAN with a U was typically a quarter of HSE06's. So it may be several times too narrow, though the only one that we could set against measurement was too wide."]}}